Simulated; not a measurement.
{"formula": "Cs3GeF7", "space_group": "P4/mbm", "property": "band gap under pressure", "method": {"name": "r²SCAN, from cells of slightly less and more volume with the shape and atoms relaxed, at 0 K", "program": "dft", "known_error": "In our tests of r²SCAN on nine mostly stiff crystals without moments, the gap's dE/d ln V was on average 1.0 eV from the measured one and its dE/dP 7 meV per GPa, though a soft crystal's error per GPa can be many times that."}, "notes": ["The remaining notes are on the crystal's structure and ground state.", "The gap of a halide in r²SCAN is typically 25 to 35% too narrow, by our tests."], "values": {"gap_slope_with_pressure_meV_per_GPa": 84.5, "gap_slope_with_log_volume_eV": -2.2, "least_direct_gap_slope_with_log_volume_eV": -2.2, "hydrostatic_bulk_modulus_GPa": 26.0}, "structure": {"cell": {"a": 8.349, "c": 6.26}, "sites": [["Cs", "2a", 0, 0, 0], ["Cs", "4h", 0.1924, 0.6924, 0.5], ["Ge", "2d", 0, 0.5, 0], ["F", "2b", 0, 0, 0.5], ["F", "4g", 0.1527, 0.6527, 0], ["F", "8k", 0.3924, 0.8924, 0.2054]], "relaxed_in": "r²SCAN", "starting_structure": "a measured one from the Crystallography Open Database"}, "ground_state": {"method": "r²SCAN", "program": "dft", "energy_above_hull_meV_per_atom": 0, "band_gap_eV": 5.66, "magnetic_order": "none"}, "notes_on_the_results": {"notes": ["With 2% less and more volume (steps of 0.02 in ln V), and the shape and atoms relaxed, the pressure changes by +0.55 and −0.49 GPa, which is a bulk modulus of 26.0 GPa. Each 1% of volume changes a by 0.41% and c by 0.17%.", "The r²SCAN gap changes by +44 meV when squeezed and by −44 meV when stretched, so dE/d ln V is −2.20 eV and dE/dP is 84.5 meV per GPa.", "The gap stays direct, so the least direct gap has nearly the same slope."]}, "run_times": {"this_property": ["r²SCAN relaxation in a fixed cell, 7 runs (22 atoms, 96 k-points): from 10 s (1 step) to 26 s (4 steps) on 16 vCPUs (AMD EPYC), summing to 1.8 min.", "r²SCAN single point with band energies, 3 runs (22 atoms, 24 k-points, bands at 30 k-points): 10 to 13 s each on 16 vCPUs (AMD EPYC), summing to 34 s.", "Together these used 37 vCPU-minutes."]}}